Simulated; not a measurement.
{"formula": "Pb2V2O5(SeO3)2", "space_group": "P-1", "property": "the gap and the moments in a hybrid functional", "method": {"name": "a hybrid functional, starting from the crystal as relaxed in r²SCAN", "program": "dft", "settings": {"hybrid": "r2SCAN0"}, "run_in": "r²SCAN0", "as_run": ["The DFT code calculated the crystal as relaxed in r²SCAN, with no atom moved, in r²SCAN0, which has 25% exact exchange at every range, with the rest of exchange and correlation from r²SCAN."], "in_general": "Bands and any moments are made self-consistent in the hybrid from the ground state's magnetic order, with atoms held and without spin–orbit coupling. The less a crystal screens, the more exact exchange it needs. In our tests against 125 nonmagnetic solids' measured gaps, HSE06 was mostly nearer where PBE0 gave under 5 eV, which averaged 0.5 too wide. PBE0 was nearer above. Beyond 6.5 eV both fell short. The DFT code gives the levels and the moments, and our own scripts find the band edges among them.", "caveats": ["Spin–orbit coupling, which is left out, may narrow this gap. In our tests on 186 insulators with lead, pooled over methods from PBE and r²SCAN to hybrids and G₀W₀, it took 0.3 eV off the gap in the median, and up to 1.4."]}, "notes": ["The DFT code calculated the crystal as relaxed in r²SCAN, with no atom moved, in r²SCAN0, which has 25% exact exchange at every range, with the rest of exchange and correlation from r²SCAN."], "structure": {"cell": {"a": 6.864, "b": 7.191, "c": 9.865, "alpha": 96.62, "beta": 93.55, "gamma": 95.54}, "sites": [["Pb", "2i", 0.1308, 0.4494, 0.2516], ["Pb", "2i", 0.1761, 0.1435, 0.8937], ["V", "2i", 0.333, 0.9433, 0.2474], ["V", "2i", 0.3403, 0.8387, 0.5507], ["Se", "2i", 0.3347, 0.661, 0.9525], ["Se", "2i", 0.3407, 0.4032, 0.5993], ["O", "2i", 0.119, 0.75, 0.9224], ["O", "2i", 0.1204, 0.7327, 0.532], ["O", "2i", 0.1345, 0.7827, 0.2253], ["O", "2i", 0.23, 0.3945, 0.7458], ["O", "2i", 0.2575, 0.1216, 0.1764], ["O", "2i", 0.2659, 0.471, 0.0364], ["O", "2i", 0.3328, 0.0226, 0.4328], ["O", "2i", 0.3666, 0.9745, 0.7078], ["O", "2i", 0.4472, 0.7008, 0.3709], ["O", "2i", 0.4512, 0.819, 0.0893], ["O", "2i", 0.4609, 0.6306, 0.6261]], "relaxed_in": "r²SCAN", "starting_structure": "a measured one from the Crystallography Open Database"}, "values": {"band_gap_by_r²SCAN0_in_eV": 4.58}, "notes_on_the_results": {"notes": ["Band gap (r²SCAN0): 4.58 eV, indirect, from a point near k = (0.34, 0.11, −0.43) to a point near k = (−0.44, 0.37, 0.36). The least direct gap is 4.61 eV, at a point near k = (0.45, 0.34, −0.57). Spin–orbit coupling, which is left out, may narrow this gap. In our tests on 186 insulators with lead, pooled over methods from PBE and r²SCAN to hybrids and G₀W₀, it took 0.3 eV off the gap in the median, and up to 1.4. r²SCAN's own gap is 2.65 eV, and its least direct gap is 2.70 eV. Here k is in the reciprocal axes of the conventional cell."]}, "run_times": {"this_calculation": ["r²SCAN0 single point with band energies (34 atoms, 24 k-points, bands at 7 k-points): 1.7 min on 32 vCPUs (AMD EPYC)."]}}